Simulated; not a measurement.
{"formula": "Rb2LiPa2Se6", "space_group": "C2/m", "property": "effective masses", "method": {"name": "r²SCAN+rVV10 without spin–orbit coupling or phonons, as the bare bands' conductivity masses, averaged over each edge's carriers at 300 K", "program": "The DFT code and BoltzTraP2 26.3.1"}, "notes": ["A carrier's mass is the harmonic mean over directions.", "The distance to the next band is the least at one k-point, among the states within 0.1 eV of the edge.", "A density-of-states mass is that of one band with both spins which would hold as many carriers.", "The moments are held in their order, which a real crystal may have lost at 300 K. Another order, even of nearly the same energy, can halve or double a heavy mass.", "Values are capped at 50 mₑ. A heavier mass is only rough, and the interpolation's noise can make it far too light.", "In reality an actinide's 5f bands are much changed by spin–orbit coupling and by correlation, which are left out, so the figures for any edge that is made of them are only a rough guide.", "Coordinates of k are in the reciprocal axes of the conventional cell.", "The remaining notes are on the crystal's structure and ground state.", "Few compounds of Pa have been made, so a missing competing phase is likelier than usual.", "A partly filled 5f shell has several states in r²SCAN, and a calculation can end in one that is up to 0.1 eV per atom above the lowest, with another gap and another ranking of the magnetic orders.", "r²SCAN puts the filled 5f levels of protactinium too high and the empty ones too low, so the real gap may be much wider than r²SCAN's.", "The ground state's two gaps alone don't show whether spin–orbit coupling has inverted the bands.", "With spin–orbit coupling a gap in r²SCAN+rVV10 is usually too narrow, unless the bands are inverted, so it needn't be nearer the real one than the gap without.", "r²SCAN+rVV10 can choose the wrong magnetic order, or give one to a crystal that really has none."], "caution": "Some of these results are doubtful; see the notes after them.", "structure": {"cell": {"a": 7.21, "b": 12.349, "c": 8.309, "beta": 105.26}, "sites": [["Rb", "4g", 0, 0.1616, 0], ["Li", "2c", 0, 0, 0.5], ["Pa", "4h", 0, 0.337, 0.5], ["Se", "4i", 0.2839, 0, 0.3021], ["Se", "8j", 0.2325, 0.1733, 0.6911]], "relaxed_in": "r²SCAN+rVV10", "starting_structure": "a calculated one from the Alexandria database"}, "values": {"electron_mass_mₑ": 7.5, "electron_masses_by_direction_mₑ": {"along b": 4.0, "along a": 6.8, "normal to the ab plane": "over 50"}, "electron_density_of_states_mass_mₑ": 10, "effective_density_of_conduction_states_at_300_K_per_cm3": 8.3e+20, "conduction_bottom_at": "near k = (0.14, 0.39, −0.39)", "distance_to_the_next_conduction_band_of_its_spin_eV": 0.0, "distance_to_the_conduction_bottom_of_the_other_spin_eV": 0.25, "hole_mass_mₑ": 47, "hole_masses_by_direction_mₑ": {"along b": 22, "along a": "over 50", "normal to the ab plane": "over 50"}, "hole_density_of_states_mass_mₑ": 13, "effective_density_of_valence_states_at_300_K_per_cm3": 1.1e+21, "valence_top_at": "zone-boundary point k = (0, 1, 0)", "distance_to_the_next_valence_band_of_its_spin_eV": 1.63, "distance_to_the_valence_top_of_the_other_spin_eV": 1.66}, "ground_state": {"method": "r²SCAN+rVV10", "program": "dft", "energy_above_hull_meV_per_atom": 29, "magnetic_order": "ferromagnetic", "kind_of_order_is_decided_in_this_method": false}, "notes_on_the_results": {"notes": ["Electrons, whose edge lies at a point near k = (0.14, 0.39, −0.39): 3.96 mₑ along b, 6.85 along a and 350 normal to the ab plane, with a harmonic mean of 7.48. Their density-of-states mass, that of one band with both spins which would hold as many carriers as all their valleys do, is 10.3 mₑ. At the edge's own wavevector, the next band of its spin lies 0.05 eV higher. Among the states within 0.1 eV of the edge, that vertical distance falls to zero. The other spin's edge lies about 0.25 eV higher.", "Holes, whose edge lies at the zone-boundary point k = (0, 1, 0): 22.0 mₑ along b, 56 along a and 11000 normal to the ab plane, with a harmonic mean of 47.3. Their density-of-states mass, that of one band with both spins which would hold as many carriers as all their valleys do, is 12.5 mₑ. At the edge's own wavevector, the next band of its spin lies 1.75 eV lower. Among the states within 0.1 eV of the edge, that vertical distance falls to about 1.63 eV. The other spin's edge lies about 1.66 eV lower.", "HSE06 puts the conduction bottom near k = (0, 0.67, 0.33), so the electrons' masses may differ from these.", "HSE06 puts the valence top at zone-boundary point k = (0, 1, 0.5), so the holes' masses may differ from these.", "The gap of these bands, 0.43 eV, is well under HSE06's, 1.03, so their edges may be other states than the real ones, or have other shapes.", "The remaining notes are on the crystal's structure and ground state.", "The ground state's moments on protactinium are the spins alone, without the orbital moments that spin–orbit coupling brings. The real moments on protactinium, and their order, may be quite different, or they may vanish.", "The magnetic order is undecided, since the lowest states are too close to rank with confidence."], "on_the_method": {"known_error": "We have no test on magnets or on bands as narrow as its electrons' and holes', whose masses depend strongly on the functional, and whose real carriers often hop as small polarons."}}, "run_times": {"this_property": ["r²SCAN+rVV10 single point with band energies, 6 runs (11 atoms, 108 k-points, spin-polarised): from 9 s (bands at 2 k-points) to 58 s (bands at 320 k-points) on 16 vCPUs, summing to 3.3 min.", "BoltzTraP2, band interpolation and Boltzmann transport (11 atoms, 15 bands, 576 irreducible k-points): 13 s on 4 vCPUs (AMD EPYC).", "Together these used 53 vCPU-minutes."]}}